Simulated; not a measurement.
{"formula": "K2SrCdBi2", "space_group": "Pmc2_1", "property": "Bader charges", "method": {"name": "r²SCAN+rVV10, with Bader's analysis of the density", "program": "our DFT code", "known_error": "In our tests on over 100 crystals, our DFT code's and VASP's mean charges of an element differed by 0.01 e in the median, and by about 0.3 e at most, in perchlorates, where our DFT code's match a calculation with all the electrons."}, "notes": ["Sites are numbered by element in the order of the structure's list, and are given only where an element's atoms differ by 0.05 e or more.", "A Bader charge is not an oxidation state: in a salt it's usually smaller, and in an alloy it also counts how the atoms share the space.", "Our own script averages the atoms' charges, and gives any maximum of the density on a bond between two like atoms of a non-metal or metalloid to those atoms.", "The values leave out spin–orbit coupling.", "The remaining notes are on the crystal's structure and ground state.", "Without spin–orbit coupling, the gap in r²SCAN+rVV10 of a compound of Pb, Bi or Po can be far wider than the real one, as it is in PbTe and Bi₂Te₃.", "With spin–orbit coupling a gap in r²SCAN+rVV10 is usually too narrow, so it needn't be nearer the real one than the gap without."], "structure": {"cell": {"a": 5.033, "b": 10.001, "c": 8.319}, "sites": [["K", "2a", 0, 0.1631, 0], ["K", "2b", 0.5, 0.0756, 0.3155], ["Sr", "2a", 0, 0.4559, 0.347], ["Cd", "2b", 0.5, 0.3239, 0.6921], ["Bi", "2a", 0, 0.1821, 0.59], ["Bi", "2b", 0.5, 0.3882, 0.0629]], "relaxed_in": "r²SCAN+rVV10", "starting_structure": "a calculated one, made by putting other elements into a structure from the Materials Project or the Crystallography Open Database and relaxing it with the learned potential PET-OMat"}, "values": {"mean_charges_e": {"K": 0.72, "Sr": 1.39, "Cd": 0.05, "Bi": -1.44}, "charges_of_unlike_sites_e": {"Bi1": -1.37, "Bi2": -1.5}, "mean_basin_volumes_Å3": {"K": 24.1, "Sr": 22.2, "Cd": 28.7, "Bi": 55.1}}, "ground_state": {"method": "r²SCAN+rVV10", "program": "our DFT code", "energy_above_hull_meV_per_atom": 0, "magnetic_order": "none"}, "run_times": {"this_property": ["Our DFT code, r²SCAN+rVV10 single point with Bader charges (12 atoms, 96 k-points): 73 s on 4 vCPUs (Intel Xeon)."]}}